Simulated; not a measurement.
{"formula": "YPtSn", "space_group": "P-62m", "property": "shifts of the vibrations at Γ with pressure", "method": {"name": "harmonic modes at Γ, from force constants by perturbation theory in r²SCAN, in cells with 2% less and more volume, with the shape and atoms relaxed", "program": "The DFT code, with our own scripts for the modes and their slopes", "known_error": "In our only test on a metal, Sb, the slope was nearly twice the measured one, while in 14 insulators without moments, half of 62 measured slopes, all under 10 cm⁻¹ per GPa, were met within 0.4."}, "notes": ["A Grüneisen parameter is −d ln ν/d ln V, and a slope is that times the frequency over the bulk modulus, both at zero pressure and 0 K.", "In our tests, two codes' Grüneisen parameters differed by up to 0.15 for lines above 170 cm⁻¹, and mostly by up to 0.4 for those from 90 to 150, and none under 90 was compared. For a line near 90 cm⁻¹ that pressure softens fast, they were −5.9 and −4.4.", "In our tests on 20 non-magnetic metals in r²SCAN, 1.5 times the k-points along each axis changed the highest line's Grüneisen parameter by 3% or less in 18, and by 10 and 14% in the other two.", "The k-points can move a metal's low modes far: in our tests a denser mesh raised one by half in one metal, and made a large imaginary one real in another.", "The values leave out spin–orbit coupling."], "caution": "Some of these results are doubtful; see the notes after them.", "values": {"highest_mode_slope_cm-1_per_GPa": 2.7, "highest_mode_gruneisen_parameter": 1.71, "least_gruneisen_parameter_of_modes_from_50_cm-1": 1.6, "modes": [{"frequency_cm-1": 78, "symmetry": "A1″", "allowed_in": "neither Raman nor infrared", "gruneisen_parameter": 2.7, "slope_cm-1_per_GPa": 1.7, "kinetic_energy_and_motion": "Pt 100%"}, {"frequency_cm-1": 80, "symmetry": "A2″", "allowed_in": "infrared", "gruneisen_parameter": 2.1, "slope_cm-1_per_GPa": 1.4, "kinetic_energy_and_motion": "Pt 85%, Sn 15%"}, {"frequency_cm-1": 86, "symmetry": "E′", "allowed_in": "Raman and infrared", "gruneisen_parameter": 1.6, "slope_cm-1_per_GPa": 1.2, "kinetic_energy_and_motion": "Pt 82%, Sn 16%"}, {"frequency_cm-1": 95, "symmetry": "E′", "allowed_in": "Raman and infrared", "gruneisen_parameter": 2.3, "slope_cm-1_per_GPa": 1.9, "kinetic_energy_and_motion": "Pt 94%"}, {"frequency_cm-1": 105, "symmetry": "A2′", "allowed_in": "neither Raman nor infrared", "gruneisen_parameter": 1.9, "slope_cm-1_per_GPa": 1.7, "kinetic_energy_and_motion": "Sn 70%, Y 30%"}, {"frequency_cm-1": 113, "symmetry": "A1′", "allowed_in": "Raman", "gruneisen_parameter": 2.2, "slope_cm-1_per_GPa": 2.1, "kinetic_energy_and_motion": "Y 63%, Sn 37%"}, {"frequency_cm-1": 120, "symmetry": "E″", "allowed_in": "Raman", "gruneisen_parameter": 2.2, "slope_cm-1_per_GPa": 2.3, "kinetic_energy_and_motion": "Y 65%, Sn 35%"}, {"frequency_cm-1": 121, "symmetry": "E′", "allowed_in": "Raman and infrared", "gruneisen_parameter": 2.7, "slope_cm-1_per_GPa": 2.7, "kinetic_energy_and_motion": "Y 76%, Pt 23%"}, {"frequency_cm-1": 132, "symmetry": "A2″", "allowed_in": "infrared", "gruneisen_parameter": 2.6, "slope_cm-1_per_GPa": 2.9, "kinetic_energy_and_motion": "Y 58%, Pt 41%"}, {"frequency_cm-1": 133, "symmetry": "E′", "allowed_in": "Raman and infrared", "gruneisen_parameter": 2.2, "slope_cm-1_per_GPa": 2.5, "kinetic_energy_and_motion": "Sn 45%, Pt 31%, Y 24%"}, {"frequency_cm-1": 136, "symmetry": "E″", "allowed_in": "Raman", "gruneisen_parameter": 2.0, "slope_cm-1_per_GPa": 2.3, "kinetic_energy_and_motion": "Sn 65%, Y 35%"}, {"frequency_cm-1": 156, "symmetry": "E′", "allowed_in": "Raman and infrared", "gruneisen_parameter": 2.3, "slope_cm-1_per_GPa": 3.0, "kinetic_energy_and_motion": "Sn 79%, Pt 20%"}, {"frequency_cm-1": 174, "symmetry": "E′", "allowed_in": "Raman and infrared", "gruneisen_parameter": 1.89, "slope_cm-1_per_GPa": 2.8, "kinetic_energy_and_motion": "Y 73%, Sn 26%"}, {"frequency_cm-1": 178, "symmetry": "A2″", "allowed_in": "infrared", "gruneisen_parameter": 1.97, "slope_cm-1_per_GPa": 3.0, "kinetic_energy_and_motion": "Sn 55%, Pt 26%, Y 19%"}, {"frequency_cm-1": 186, "symmetry": "A1′", "allowed_in": "Raman", "gruneisen_parameter": 1.88, "slope_cm-1_per_GPa": 3.0, "kinetic_energy_and_motion": "Sn 63%, Y 37%"}, {"frequency_cm-1": 189, "symmetry": "A2′", "allowed_in": "neither Raman nor infrared", "gruneisen_parameter": 1.71, "slope_cm-1_per_GPa": 2.7, "kinetic_energy_and_motion": "Y 70%, Sn 30%"}], "bulk_modulus_GPa": 119, "percent_change_of_axes_for_1_percent_of_volume": {"a": 0.3, "c": 0.39}}, "structure": {"cell": {"a": 7.483, "c": 4.017}, "sites": [["Y", "3f", 0.4052, 0, 0], ["Pt", "1a", 0, 0, 0], ["Pt", "2d", "1/3", "2/3", 0.5], ["Sn", "3g", 0.7413, 0, 0.5]], "relaxed_in": "r²SCAN", "starting_structure": "a calculated one from the Open Quantum Materials Database"}, "ground_state": {"method": "r²SCAN", "program": "dft", "energy_above_hull_meV_per_atom": 0, "magnetic_order": "none"}, "notes_on_the_results": {"notes": ["If it's really a metal, free electrons largely hide the infrared lines.", "A separate calculation of its harmonic spectrum, by frozen waves, found no imaginary mode at its own wavevectors."]}, "run_times": {"this_property": ["r²SCAN relaxation in a fixed cell, 5 runs (9 atoms, 588 k-points): from 10 s (1 step) to 18 s (3 steps) on 16 vCPUs (AMD EPYC), summing to 72 s.", "r²SCAN DFPT Γ-point phonons with their ground state, 3 runs (9 atoms, 588 k-points): 9.4 to 16 min each on 16 vCPUs (AMD EPYC), summing to 41 min.", "Together these used 11 vCPU-hours."]}}